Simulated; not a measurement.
{"formula": "LaFeGe3", "space_group": "I4mm", "property": "magnetic ground state among collinear orders", "method": {"name": "r²SCAN", "program": "dft", "known_error": "On metals of V to Ni other than oxides and halides in our tests, it told rightly whether a magnet has a net moment or is an antiferromagnet in 82 of 96, made strong magnets' net moments 14% too large on average, and gave moments to 13 of 22 that have no magnetic order."}, "notes": ["The moments are spins alone, and a site's is that within a sphere whose radius is about 0.4 of its atom's shortest bond.", "A label such as Ge1 counts that element's sites, in the structure's order.", "The polarisation is averaged over about 0.1 eV.", "Moments that are too large can reverse the polarisation's sign, as they do in iron.", "r²SCAN puts the magnetic metals Cr, Fe and Co too low in energy beside many of their compounds, so one that has been made can seem unstable, most of all where that element is among its competing phases.", "In our tests r²SCAN made most magnetic metals' net moments too large, a few by over half. A weak moment can be several times too large, and even a large one may not be real."], "caution": "Some of these results are doubtful; see the notes after them.", "values": {"magnetic_order": "ferromagnetic", "kind_of_order_is_decided_in_this_method": true, "net_moment_μB_per_formula_unit": 1.19, "magnetisation_T": 0.14, "site_moments_μB": {"La": -0.09, "Fe": 1.71, "Ge1": -0.07, "Ge2": -0.05}, "spin_polarisation_at_fermi_level_percent": 6, "list_of_orders": [{"order": "parallel spins", "energy_meV_per_magnetic_atom": 0}, {"order": "spins opposed in half of the Fe–Fe pairs at 4.40 Å and 1/4 at 5.85 Å", "energy_meV_per_magnetic_atom": 17.5}, {"order": "spins opposed in all of the Fe–Fe pairs at 4.40 Å and half at 5.85 Å", "energy_meV_per_magnetic_atom": 52}, {"order": "spins opposed in half of the Fe–Fe pairs at 4.40 Å and half at 5.85 Å", "energy_meV_per_magnetic_atom": 55}]}, "structure": {"cell": {"a": 4.404, "c": 9.914}, "sites": [["La", "2a", 0, 0, 0], ["Fe", "2a", 0, 0, 0.33], ["Ge", "2a", 0, 0, 0.5633], ["Ge", "4b", 0, 0.5, 0.2404]], "relaxed_in": "r²SCAN", "starting_structure": "a measured one from the Crystallography Open Database"}, "ground_state": {"method": "r²SCAN", "program": "dft", "energy_above_hull_meV_per_atom": 32}, "notes_on_the_results": {"notes": ["By their coarse meshes of k-points, the list's energies can be several meV off.", "This is the lowest state found from ten collinear starts. The list's distances and energies, per Fe, are from rougher runs with fewer k-points, on the structure relaxed from parallel spins. With the two compared states relaxed and with the full k-points, the best other state of short period lies 47 meV per Fe higher. An order that turns over less often, as with two layers up and two down, lies closer to parallel spins, at +18.4 meV per Fe with the full k-points, but isn't counted as the best other state. The list leaves out further states, from +116 up."]}}